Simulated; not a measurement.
{"formula": "Mg(VO)2(PO4)2·4H2O", "space_group": "I4/m", "property": "refractive index and optical absorption", "method": {"name": "r²SCAN+U by independent particles, moved to HSE06's gap, without excitons, local fields, phonons or spin–orbit coupling", "program": "dft", "known_error": "We have no test on magnets, and in our tests on 54 other crystals with direct gaps over 1.2 eV, it missed the refractive index measured below the gap by 3% on average."}, "notes": ["In a magnet one shift for all transitions is crude, and those within an ion's own shell, which colour many such crystals, are missing.", "The onsets share the error of HSE06's gap. In our tests on seven magnetic oxides of Ti or V, HSE06's gap was 0.9 to 2.2 eV wider than the measured one.", "Coordinates of k are in the reciprocal axes of the conventional cell.", "The remaining notes are on the crystal's structure and ground state.", "r²SCAN+U can choose the wrong magnetic order, or give one to a crystal that really has none.", "A U can give moments to a compound with one d electron that really has none, as it does the metal SrVO₃, and VO₂, whose ions really pair."], "caution": "Some of these results are doubtful; see the notes after them.", "values": {"refractive_index_at_long_wavelengths": 1.66, "electronic_permittivity": 2.75, "refractive_index_at_589_nm": 1.68, "refractive_index_at_589_nm_by_polarisation": {"across c": 1.63, "along c": 1.76}, "birefringence_at_long_wavelengths": 0.126, "birefringence_at_589_nm": 0.13, "abbe_number": 50, "onset_of_direct_absorption_at_1_per_μm_eV": 4.15, "onset_above_band_gap_eV": 0.29, "onset_of_direct_absorption_at_10_per_μm_eV": 6.82, "direct_absorption_at_589_nm_per_μm": 0, "efficiency_of_an_ideal_solar_cell_0.5_μm_thick_by_direct_absorption_percent": 0.0}, "structure": {"cell": {"a": 6.252, "c": 13.419}, "sites": [["Mg", "2a", 0, 0, 0], ["V", "4e", 0, 0, 0.2761], ["H", "16i", 0.1339, 0.3236, 0.4411], ["P", "4d", 0, 0.5, 0.25], ["O", "4e", 0, 0, 0.1567], ["O", "8h", 0.1833, 0.725, 0], ["O", "16i", 0.0165, 0.3026, 0.3181]], "relaxed_in": "r²SCAN+U (U = 1 eV on V)", "starting_structure": "a calculated one from the Alexandria database"}, "ground_state": {"method": "r²SCAN+U", "program": "dft", "energy_above_hull_meV_per_atom": 0, "magnetic_order": "ferromagnetic", "kind_of_order_is_decided_in_this_method": false}, "notes_on_the_results": {"notes": ["Every transition is moved up by 1.72 eV, which makes the least direct gap 4.04 eV, as in HSE06. The band gap in HSE06 is 3.86 eV, and without phonons nothing is absorbed between the two.", "The transition across r²SCAN+U's least direct gap, at a point near k = (0.37, 0.01, 0), is forbidden or nearly so: its Kane energy 2|p|²/m is under 0.01 eV. No transition at that point up to 3.0 eV higher has a mean Kane energy of 1 eV.", "Some polarisation reaches 1 per μm at 4.12 eV, but from 4.34 to 5.16 eV none does, and only at 6.14 eV do they all. By axis, it is first reached at 4.12 eV across c and 6.14 eV along c. In between, the strongest absorption falls back to 0.00 per μm, at 4.50 eV.", "Up to 11 eV, the mean ε₂, smoothed by 0.1 eV, has peaks of 3.4 at 7.8 eV, 2.7 at 8.8 eV and 2.3 at 10.5 eV.", "A weaker band lies below the main absorption, and the onset at 1 per μm may be either's.", "The remaining notes are on the crystal's structure and ground state.", "The magnetic order is undecided, since the lowest states are too close to rank with confidence.", "The gap depends on the order: in r²SCAN+U and on the same k-points, another state, with opposed spins and no net moment, has a gap that is 0.24 eV wider."]}, "run_times": {"this_property": ["HSE06 single point with band energies (27 atoms, 32 k-points, bands at 3 k-points, spin-polarised): 52 s on 16 vCPUs (Intel Xeon).", "r²SCAN+U single point with independent-particle optics (27 atoms, 144 k-points, 36-point k-mesh for the optics, 145 bands, k·p interpolation between the k-points, spin-polarised): 31 s on 16 vCPUs (Intel Xeon).", "r²SCAN+U single point with independent-particle optics (27 atoms, 144 k-points, 1 k-point for the optics, 46 empty bands, spin-polarised): 26 s on 16 vCPUs (Intel Xeon).", "Together these used 29 vCPU-minutes."]}}